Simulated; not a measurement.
{"step": "SiCl4* → SiCl3* + Cl*", "covered_by": "CH3*, 4 in the cell, or 3.5 a nm²", "face": "NiSi₂(111)", "about": "Part of a network of reactions for the thermal atomic layer deposition of NiSi2 on itself. The slab was cut from the crystal at rev-vdW-DF2's lattice (a = 5.437 Å), and is 10.9 Å thick, with its lowest 50% of atoms held and Si outermost. In rev-vdW-DF2 it had the lowest surface energy of 18 endings of 9 low-index faces that aren't polar, each in its smallest cell, at chemical potentials midway between those of the film's equilibria with its two neighbouring solids. In rev-vdW-DF2's tests of this slab with Cl, CO and an adatom, a finer k-mesh than the energies' moved an energy of adsorption by up to 0.02 eV (2.5%), a wider cell (where the site was the same) by 0.009 eV (1.1%), and more held layers by 0.01 eV (1.2%), where the percentages are of those energies' mean size.", "method": "Plane-wave PAW DFT in our DFT code. rev-vdW-DF2 made the structures and vibrations, from starts that learned potentials proposed, and r²SCAN+rVV10, optB88-vdW and RPBE are single points on those structures. optB88-vdW is close kin to rev-vdW-DF2, so their agreement shows little. RPBE has no dispersion, so it binds large fragments too weakly, to the slab and to each other. A star marks what is adsorbed. Energies are electronic, with no zero-point energy unless they say so. PET-MAD ran with D3 dispersion. The slab is Ni36Si72, with its lowest 54 atoms held, in a cell of 1.15 nm² by 30 Å, with a dipole correction. Its k-mesh is 2×2 shifted for structures and 3×3 shifted for energies, which are extrapolated from a Gaussian smearing of 0.2 eV. Each energy had a search for lower electronic states. rev-vdW-DF2's also tested for a magnet, and the other methods have spin only where it found one. In a bond or a structure the slab's atoms are marked (s) and the layer's (l), and z is from the slab's highest atom under the layer alone. Atoms count as bonded within 1.22 times the sum of their covalent radii plus 0.1 Å, and hollows of different stacking aren't told apart. Wavenumbers are with the slab held still, so by the reduced mass the stretch of a bond to one of its atoms is too low, by up to about half where that atom is much the lighter. The layer is held still too, so the stretch of a heavy atom's bond to one of its light atoms can be several times too low. The layer's copies are spectators, and whatever the equation names is added to them. Every structure has that same count, which stay whole on the slab but are arranged anew, and its energy is taken against the layer alone, as its own search arranged it, which needn't be the lowest way. What is added can squeeze the spectators into the rest of a small cell, which can cost more than on a wide face at this coverage. Only a metal atom that is added, bare or in a complex, may bond to spectators, and not if one of its ligands is their like. Any other bond to one counts as another species, and so as another step. Whether such a layer would form, or last at a process's temperature, isn't tested here. Each reactant and product is at its lowest found, in a cell of its own with the whole layer. But SiCl4* was sought by landing the free molecule, so a lower form may lie behind a barrier. A path may pass through such a form, and the values still count from the given one.", "the_layer_alone_in_rev-vdW-DF2": {"copies_by_their_bonds": {"C to 1 Si": 4}}, "search": "The learned potential PET-MAD began 18 scans and 40 guesses with the bonds half made, tried tops in 112 further arrangements of the spectators, and refined the lowest. DFT tried 2 of its lowest paths, and a lower one may exist. Moves between sites, of the spectators too, are taken to be faster than the step.", "known_errors": ["Against 15 barriers of small molecules on Ru, Rh, Ir and NiAl, derived from measurements (three are those of functionals that match molecular beams, one of them RPBE), the mean absolute error was 0.41 eV (46% of the mean size) in rev-vdW-DF2, 0.50 (55%) in r²SCAN+rVV10, 0.35 (39%) in optB88-vdW and 0.16 (18%) in RPBE. On average rev-vdW-DF2 put the 7 from the gas 0.56 eV (77%) too low, the 5 splittings on the surface 0.29 eV (31%) too low and the 3 recombinations 0.28 eV (22%) too high. In rev-vdW-DF2, 29 differences between them of over 0.2 eV (0.87 on average) were 58% off, and 86% had the right sign. So rev-vdW-DF2 missed our pass mark (0.2 eV and 25%, with differences under 50% off and 85% right in sign). RPBE met it. Trends between faces are barely tested. No measured case had a halogen, a precursor or a large ligand, or was on Mo or a silicide.", "That check is of clean faces. Among spectators only two values were checked, water's binding among O on Ru and CO's barrier to burning among O on Rh (with 0.44 of a layer, against the measured 0.5), and the mean absolute error was 0.18 eV (20% of the mean size) in rev-vdW-DF2, 0.33 (37%) in r²SCAN+rVV10, 0.18 (21%) in optB88-vdW and 0.27 (30%) in RPBE. These are too few for a pass.", "A lower arrangement may exist. A fragment that is no step's reactant has seldom had such a start.", "Of 161 random states and tops on covered faces, a search twice as long from another seed found one lower by over 0.1 eV for 29 (18%), by 1.12 eV at most, and only a higher one for 25. It found one for 1 of the 2 that had none.", "In 14 random cases with no spin in the narrower cells, VASP's r²SCAN+rVV10 gave the saddles' heights over their two ends within 0.008 eV of this program's on average (1.0% of their mean size), and 0.04 eV at worst."], "outcome": "The top is a saddle that was converged on DFT's forces, with a negative curvature along its mode. DFT relaxations from its two sides gave the structures before and after it. Those could stop at 0.05 eV/Å, so either may be a shelf and no true minimum. The saddle's mode hardly changes the reacting Si–Cl distance, so it's mainly another motion, such as a turn, a slide or an approach to the slab.", "top_above_the_reactants_eV": {"covered": {"rev-vdW-DF2": 0.89, "r²SCAN+rVV10": 1.11, "optB88-vdW": 0.88, "RPBE": 1.49, "range": "0.61 eV, 56% of their mean size (0.23 eV without RPBE)"}, "clean": {"rev-vdW-DF2": 0.61, "r²SCAN+rVV10": 0.79, "optB88-vdW": 0.62, "RPBE": 1.05}}, "top_above_the_free_molecule_eV": {"covered": {"rev-vdW-DF2": 0.45, "r²SCAN+rVV10": 0.67, "optB88-vdW": 0.28, "RPBE": 1.66, "range": "1.38 eV, 180% of their mean size (0.39 eV without RPBE)", "signs": "agree"}, "clean": {"rev-vdW-DF2": 0.21, "r²SCAN+rVV10": 0.37, "optB88-vdW": 0.1, "RPBE": 1.28}}, "top_above_the_products_eV": {"covered": {"rev-vdW-DF2": 1.75, "r²SCAN+rVV10": 1.97, "optB88-vdW": 1.78, "RPBE": 1.88, "range": "0.22 eV, 12% of their mean size (0.22 eV without RPBE)"}, "clean": {"rev-vdW-DF2": 1.67, "r²SCAN+rVV10": 1.95, "optB88-vdW": 1.69, "RPBE": 1.85}}, "reaction_energy_eV": {"covered": {"rev-vdW-DF2": -0.86, "r²SCAN+rVV10": -0.86, "optB88-vdW": -0.9, "RPBE": -0.4, "range": "0.50 eV, 66% of their mean size (0.04 eV without RPBE)", "signs": "agree"}, "clean": {"rev-vdW-DF2": -1.06, "r²SCAN+rVV10": -1.16, "optB88-vdW": -1.07, "RPBE": -0.8}}, "rise_of_the_top_from_the_clean_face_eV": {"rev-vdW-DF2": 0.24, "r²SCAN+rVV10": 0.3, "optB88-vdW": 0.18, "RPBE": 0.38, "range": "0.20 eV, 73% of their mean size (0.12 eV without RPBE)", "signs": "agree"}, "rates": {"about": "By transition-state theory, at kT/h over the highest in free energy of the top and the two sides, with no tunnelling, diffusion or count of equivalent paths. Where two fragments meet, a constant is per site, and is to be multiplied by both coverages. The adsorbate's atoms vibrate harmonically on a rigid slab, with imaginary modes and those under 50 cm⁻¹ raised to that, which understates the entropy of what is loosely bound. They leave out the layer's own vibrations and the entropy of its arrangements.", "°C": [200, 300, 400], "forward": {"rev-vdW-DF2_zero_point_change_to_the_top_eV": -0.03, "rev-vdW-DF2_prefactor_over_the_top_at_300_°C_per_s": "1.1e+12", "log10_rate_constant_per_s": {"rev-vdW-DF2": [2.9, 4.6, 5.7], "r²SCAN+rVV10": [0.6, 2.6, 4.1], "optB88-vdW": [3.0, 4.6, 5.8], "RPBE": [-3.4, -0.7, 1.2], "range": [6.4, 5.3, 4.6], "range_without_RPBE": [2.4, 2.0, 1.7]}}, "backward": {"rev-vdW-DF2_zero_point_change_to_the_top_eV": -0.01, "rev-vdW-DF2_prefactor_over_the_top_at_300_°C_per_s": "2.1e+12", "log10_rate_constant_per_s": {"rev-vdW-DF2": [-6.1, -2.9, -0.6], "r²SCAN+rVV10": [-8.5, -4.9, -2.3], "optB88-vdW": [-6.5, -3.2, -0.8], "RPBE": [-7.6, -4.1, -1.6], "range": [2.4, 2.0, 1.7], "range_without_RPBE": [2.4, 2.0, 1.7]}}, "from_the_gas": {"about": "Of an ideal gas that is trapped at every collision, and then either leaves or takes this step, on 15 sites a nm². It assumes a free way to where the path begins, which may be a ready hole in the layer, so the real chance may be orders of magnitude lower.", "collisions_per_site_and_s_at_10_Pa": [6200.0, 5600.0, 5200.0], "log10_chance_per_collision_if_the_way_in_is_free": {"rev-vdW-DF2": [-8.7, -7.7, -6.9], "r²SCAN+rVV10": [-11.1, -9.7, -8.6], "optB88-vdW": [-7.0, -6.2, -5.7], "RPBE": [-21.6, -18.3, -16.0], "range": [14.6, 12.1, 10.3], "range_without_RPBE": [4.1, 3.5, 2.9]}}}, "in_rev-vdW-DF2": {"apart": {"SiCl4*": "it lies clear of the slab", "Cl*": "Cl to 1 Si", "SiCl3*": "Si to 1 Si"}, "along_the_path": {"before": {"eV_against_the_top_on_the_structures_mesh": -0.9, "parting_Si2–Cl5_Å": 2.04, "bonded": "it lies clear of the slab"}, "top": {"eV_against_the_top_on_the_structures_mesh": 0.0, "parting_Si2–Cl5_Å": 2.18, "bonded": "Si to 1 Si"}, "after": {"eV_against_the_top_on_the_structures_mesh": -1.61, "parting_Si2–Cl5_Å": 4.02, "bonded": "Si to 1 Si; Cl to 1 Si"}}, "at_the_top": {"bonds_to_the_slab_Å": {"Si2–Si(s)": [2.61]}, "own_bonds_Å": {"Cl1–Si2": 2.12, "Si2–Cl3": 2.18, "Si2–Cl4": 2.12, "Si2–Cl5": 2.18}, "bader_charge_e": -0.52, "bader_charges_e": {"Cl1": -0.71, "Si2": 2.33, "Cl3": -0.7, "Cl4": -0.72, "Cl5": -0.71}, "work_function_eV": {"the_layer_alone": 4.28, "with_it": 5.47}, "wavenumbers_cm-1": "34i 31 42 54 75 89 127 139 175 209 233 276 413 431 464", "to_the_nearest_spectators_Å": ["Cl4–H(l) 2.60", "Cl3–H(l) 2.64", "Cl5–H(l) 3.74"], "structure_Å": "Cl1 0.00 0.00 4.83; Si2 -0.30 -0.21 2.74; Cl3 -1.43 1.65 2.70; Cl4 -1.54 -1.91 2.81; Cl5 1.77 -0.85 2.48; Si(s) -0.39 -0.07 0.13; H(l) -3.79 -0.66 2.40; H(l) 0.70 3.16 2.36; H(l) 5.17 -2.41 2.32"}}, "notes": ["In RPBE the reactant lies above the free molecule at this structure, so barriers and rates from that state mean little there."], "run_times": ["a search for a fragment's layers with the learned potential PET-MAD (180 atoms): 7,710 s on 16 vCPUs (AMD EPYC).", "anneals by molecular dynamics, and relaxations with a learned potential, and not DFT (124 atoms): 94 s on one shared H100.", "relaxations with a learned potential, and not DFT (124 atoms): 1 s on one shared H100.", "rev-vdW-DF2 relaxation of a slab in our DFT code, 4 runs (124 atoms): 78 to 105 s each on 16 vCPUs (AMD EPYC).", "rev-vdW-DF2 single point on a slab in our DFT code, with a search for lower electronic states, 4 runs (124 to 129 atoms): 52 to 454 s each on 16 vCPUs (AMD EPYC).", "a search for a fragment's poses with the learned potential PET-MAD (113 atoms): 900 s on 16 vCPUs (AMD EPYC).", "a search for a step's saddles with the learned potential PET-MAD, 2 runs (113 to 129 atoms): 2,037 to 3,378 s each on 16 vCPUs (AMD EPYC).", "a search for a fragment's poses among spectators with the learned potential PET-MAD (129 atoms): 384 s on 16 vCPUs (AMD EPYC).", "rev-vdW-DF2 search for a saddle and its ends in our DFT code, with the learned potential PET-MAD choosing the steps (129 atoms): 1,132 s on 16 vCPUs (Intel Xeon).", "r²SCAN+rVV10 single point on a slab in our DFT code, with a search for lower electronic states, 2 runs (124 to 129 atoms): 199 to 1,080 s each on 16 vCPUs (AMD EPYC, Intel Xeon).", "optB88-vdW single point on a slab in our DFT code, with a search for lower electronic states, 2 runs (124 to 129 atoms): 75 to 89 s each on 16 vCPUs (AMD EPYC).", "RPBE single point on a slab in our DFT code, with a search for lower electronic states, 2 runs (124 to 129 atoms): 61 to 170 s each on 16 vCPUs (AMD EPYC, Intel Xeon).", "rev-vdW-DF2 force constants of an adsorbate by finite differences in our DFT code (129 atoms): 756 s on 16 vCPUs (AMD EPYC)."]}